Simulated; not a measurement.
{"material": "amorphous Ta₁O₁.₅₂N₀.₆₅ on monolayer MoS₂", "family": "amorphous insulators on monolayer channels", "design": {"channel": "MoS2", "host": "Ta", "guest": null, "share": 0.5, "nitrogen": 0.3}, "what": "one periodic stack of amorphous Ta₁O₁.₅₂N₀.₆₅ and monolayer MoS₂, with two interfaces", "formula": "Mo12Ta35H8N23O57S24", "method": "A stack is periodic, with one perfect trigonal prismatic sheet of 12 formula units between the two faces of a film of the insulator. The film was melted and quenched alone by the learned potential PET-MAD, with every mass set to 25 u, and four hydrogens on each face, which extra anions balance (two H₂O in an oxide). Restraints kept it within 21 Å, the anions apart, and each hydrogen on an anion near its face. That potential, with D3's dispersion, laid the sheet on the film and set the stack's height. Then r²SCAN+rVV10 relaxed its atoms for up to about eight steps at Γ, and r²SCAN at one other k-point lined up the sheet and the film's middle by the potentials at their atoms. The insulator's edges are medians over 6 cells of the glass alone, which PET-MAD quenched and r²SCAN relaxed. They are from PBE0 with 1/ε∞ of exact exchange, in one snapshot of PET-MAD's zero-point and 300 K vibrations. The sheet is cut from the 2H crystal, as r²SCAN+rVV10 relaxes that. Its edges are the free sheet's in HSE06, each moved as spin–orbit coupling moves r²SCAN's. The code is our DFT code, but for the crystal, the spin–orbit shifts and the glass's ε∞, which are VASP's.", "check_against_measurements": {"summary": "This method failed its check, against 20 barriers for holes by photoemission on MoS₂ and WS₂ of one or more layers. A change of insulator was 1.31 eV off (root mean square), where 0.5 was allowed and predicting no change gives 1.28. The values were 1.0 eV off, and the worst, one each of TiO₂ and ZnO, 2.5 eV. Three changes of channel on silica were 0.95 eV off, against 0.57. Six conduction edges by internal photoemission were from 0.4 eV too low to 1.4 eV too high. These figures are from before hydrogen was tethered to the anions in the melt. The channel's gap, which the barrier for electrons subtracts, is unchecked, as are the density, the permittivity and the bonds.", "properties": {}}, "caveats": ["The barriers rest on the dipoles of the film's faces, which the potential and the assumed amount of hydrogen set, and the standard errors leave that out. The potential feels no long-range field, and nothing keeps a film unpolarised. So a stack's barriers are for the film's middle, between faces whose own can differ by 2 eV. An insulator that is grown on a sheet may meet it quite differently, and its screening of the sheet's gap isn't included.", "A stack has a gap if r²SCAN gives it over 0.3 eV at its one k-point. The others are averaged in, and the mean is unsound if they are the majority.", "By our own rule, a cell is partly crystallised if its cations' strongest Bragg peak is over half a perfect crystal's. Glassy ones have 0.15 to 0.4 of it, and some lie between.", "The hybrid's gaps of these glasses can miss those of real films by about 2 eV either way. Silica's is 9.9 eV against a measured 8.9 (Afanas'ev and Stesmans, 2000).", "The quick quench leaves defects in some films, such as molecules of water, or silicon with under four anions."], "this_stack": {"electron_barrier_ev": 1.089, "hole_barrier_ev": 0.633, "r2scan_gap_at_one_k_point_ev": 1.938}, "mean_of_all_stacks": {"electron_barrier_ev": 0.726, "hole_barrier_ev": 0.997, "percent_with_a_gap": 93.75}, "partly_crystallised": false, "strongest_bragg_peak_of_the_cations": 0.226, "closest_pair_across_without_hydrogen": {"atoms": "S–O", "angstrom": 2.73}, "hydrogens_on_no_anion": 0, "quench_ps": 13.8, "structure_from_learned_potential": {"lattice_angstrom": [[11.0, 0.0, 0.0], [-5.5, 9.526, 0.0], [0.0, 0.0, 26.066]], "sites_fractional": [["Mo", 0.1507, 0.6577, 0.0631], ["S", 0.8158, 0.3225, 0.0041], ["S", 0.8142, 0.3235, 0.1234], ["Mo", 0.3176, 0.9896, 0.0613], ["S", 0.9834, 0.6545, 0.0027], ["S", 0.9837, 0.6586, 0.1223], ["Mo", 0.1506, 0.1567, 0.062], ["S", 0.816, 0.8229, 0.0024], ["S", 0.8168, 0.8227, 0.1212], ["Mo", 0.3195, 0.4897, 0.0639], ["S", 0.9828, 0.1577, 0.003], ["S", 0.9835, 0.1567, 0.1213], ["Mo", 0.4835, 0.823, 0.0626], ["S", 0.1503, 0.4874, 0.0063], ["S", 0.1506, 0.4903, 0.1231], ["Mo", 0.4836, 0.3223, 0.0625], ["S", 0.1502, 0.9901, 0.0019], ["S", 0.1517, 0.989, 0.1204], ["Mo", 0.6497, 0.6561, 0.0623], ["S", 0.3182, 0.3245, 0.0031], ["S", 0.3171, 0.3213, 0.1226], ["Mo", 0.8157, 0.9895, 0.0623], ["S", 0.4828, 0.6558, 0.0033], ["S", 0.4856, 0.6582, 0.1226], ["Mo", 0.6479, 0.1554, 0.0632], ["S", 0.3169, 0.8215, 0.0027], ["S", 0.3177, 0.8251, 0.122], ["Mo", 0.8162, 0.4903, 0.0632], ["S", 0.4847, 0.1573, 0.0024], ["S", 0.48, 0.1545, 0.1216], ["Mo", 0.9833, 0.8227, 0.0616], ["S", 0.6506, 0.4894, 0.003], ["S", 0.6491, 0.4902, 0.1223], ["Mo", 0.9813, 0.3218, 0.0638], ["S", 0.6492, 0.9903, 0.003], ["S", 0.6495, 0.9894, 0.1224], ["Ta", 0.1701, 0.7147, 0.3819], ["O", 0.6178, 0.3719, 0.5457], ["Ta", 0.9215, 0.5477, 0.6463], ["Ta", 0.9298, 0.304, 0.4796], ["O", 0.9729, 0.1217, 0.7373], ["N", 0.2521, 0.6359, 0.5814], ["Ta", 0.1178, 0.8523, 0.5667], ["N", 0.4978, 0.1266, 0.4952], ["O", 0.8555, 0.1667, 0.5298], ["N", 0.2551, 0.8477, 0.5144], ["O", 0.7184, 0.7472, 0.7877], ["N", 0.2457, 0.9136, 0.4015], ["Ta", 0.4969, 0.1904, 0.5808], ["Ta", 0.4967, 0.1729, 0.3022], ["O", 0.039, 0.5249, 0.3512], ["Ta", 0.7703, 0.2933, 0.2383], ["O", 0.3404, 0.4047, 0.4814], ["O", 0.7012, 0.6007, 0.5041], ["Ta", 0.875, 0.4994, 0.3217], ["O", 0.3852, 0.6691, 0.6825], ["O", 0.6161, 0.9227, 0.3988], ["N", 0.6792, 0.7586, 0.6784], ["O", 0.9829, 0.9492, 0.305], ["Ta", 0.2072, 0.2356, 0.4385], ["N", 0.711, 0.875, 0.2532], ["O", 0.7868, 0.592, 0.6024], ["N", 0.2925, 0.2747, 0.7321], ["N", 0.6416, 0.1541, 0.5932], ["O", 0.966, 0.898, 0.6953], ["O", 0.1141, 0.2721, 0.5615], ["O", 0.9609, 0.7195, 0.7677], ["Ta", 0.4828, 0.732, 0.4046], ["Ta", 0.6302, 0.5953, 0.6403], ["N", 0.5112, 0.7638, 0.8643], ["O", 0.3441, 0.3114, 0.3881], ["Ta", 0.8335, 0.7464, 0.7312], ["O", 0.0454, 0.7541, 0.3377], ["Ta", 0.6928, 0.0984, 0.361], ["Ta", 0.5433, 0.7375, 0.7929], ["O", 0.0299, 0.9626, 0.5675], ["O", 0.6224, 0.3987, 0.7681], ["O", 0.0987, 0.3822, 0.7333], ["O", 0.5436, 0.0208, 0.3128], ["Ta", 0.261, 0.7362, 0.6528], ["O", 0.1916, 0.5677, 0.8964], ["O", 0.2282, 0.8012, 0.7172], ["O", 0.1065, 0.2375, 0.2778], ["O", 0.8433, 0.1742, 0.229], ["O", 0.7526, 0.5204, 0.3657], ["O", 0.7769, 0.5832, 0.6911], ["O", 0.3563, 0.9141, 0.8132], ["N", 0.8276, 0.4098, 0.4775], ["N", 0.7735, 0.2976, 0.3139], ["N", 0.4589, 0.1152, 0.7336], ["N", 0.2161, 0.1072, 0.49], ["O", 0.5265, 0.574, 0.5792], ["O", 0.0976, 0.7785, 0.8572], ["Ta", 0.8962, 0.2493, 0.7157], ["O", 0.983, 0.0104, 0.2062], ["O", 0.4389, 0.899, 0.6414], ["O", 0.9491, 0.2541, 0.6379], ["O", 0.1255, 0.634, 0.4456], ["O", 0.8544, 0.3925, 0.6943], ["O", 0.737, 0.0694, 0.6799], ["O", 0.3804, 0.296, 0.5639], ["N", 0.5619, 0.8902, 0.7509], ["N", 0.5629, 0.2004, 0.3813], ["O", 0.2993, 0.0385, 0.5858], ["O", 0.519, 0.2792, 0.647], ["N", 0.0865, 0.7506, 0.628], ["Ta", 0.3086, 0.0034, 0.4687], ["O", 0.5181, 0.3583, 0.3091], ["O", 0.8371, 0.0879, 0.331], ["Ta", 0.631, 0.2599, 0.4483], ["Ta", 0.5064, 0.461, 0.5191], ["Ta", 0.1293, 0.9623, 0.343], ["N", 0.7608, 0.2081, 0.7719], ["Ta", 0.5291, 0.0429, 0.7815], ["Ta", 0.4781, 0.2923, 0.7181], ["Ta", 0.9446, 0.0887, 0.267], ["N", 0.9199, 0.4579, 0.5847], ["O", 0.1091, 0.0716, 0.3934], ["Ta", 0.0616, 0.5942, 0.8567], ["Ta", 0.5455, 0.4431, 0.3753], ["O", 0.3966, 0.5677, 0.7728], ["Ta", 0.2855, 0.451, 0.7107], ["O", 0.7759, 0.1927, 0.4289], ["O", 0.1589, 0.992, 0.7682], ["N", 0.5438, 0.6115, 0.3785], ["O", 0.295, 0.0622, 0.3028], ["O", 0.0971, 0.5387, 0.6615], ["Ta", 0.7792, 0.1102, 0.5997], ["Ta", 0.1707, 0.8264, 0.7835], ["O", 0.3348, 0.7138, 0.3616], ["Ta", 0.1837, 0.1553, 0.5739], ["Ta", 0.1146, 0.09, 0.7175], ["Ta", 0.249, 0.6642, 0.5068], ["Ta", 0.7246, 0.3347, 0.8114], ["Ta", 0.8217, 0.5336, 0.5305], ["N", 0.413, 0.6962, 0.4729], ["O", 0.1617, 0.1303, 0.6462], ["Ta", 0.1047, 0.4378, 0.5944], ["N", 0.5753, 0.1733, 0.8448], ["O", 0.871, 0.5011, 0.2485], ["O", 0.675, 0.9147, 0.6024], ["O", 0.2352, 0.415, 0.6418], ["O", 0.9835, 0.7091, 0.5226], ["Ta", 0.5833, 0.8697, 0.6731], ["O", 0.4894, 0.4781, 0.6864], ["O", 0.0582, 0.2766, 0.4382], ["O", 0.0942, 0.4576, 0.5146], ["O", 0.5612, 0.3935, 0.4484], ["N", 0.8689, 0.456, 0.8556], ["N", 0.5749, 0.2043, 0.2341], ["O", 0.1381, 0.6242, 0.7928], ["H", 0.703, 0.8326, 0.2179], ["H", 0.081, 0.0466, 0.1993], ["H", 0.6319, 0.8966, 0.2572], ["H", 0.6962, 0.801, 0.2796], ["H", 0.5826, 0.8279, 0.8905], ["H", 0.512, 0.155, 0.8754], ["H", 0.4131, 0.7141, 0.88], ["H", 0.1825, 0.5256, 0.9299]]}, "structure_after_r2scan": {"lattice_angstrom": [[11.0, 0.0, 0.0], [-5.5, 9.526, 0.0], [0.0, 0.0, 26.066]], "sites_fractional": [["Mo", 0.1263, 0.6473, 0.0657], ["S", 0.7924, 0.3136, 0.0066], ["S", 0.7924, 0.3137, 0.1273], ["Mo", 0.294, 0.9801, 0.064], ["S", 0.9589, 0.645, 0.0055], ["S", 0.9603, 0.649, 0.1255], ["Mo", 0.1262, 0.147, 0.0645], ["S", 0.7922, 0.8132, 0.0048], ["S", 0.7926, 0.8128, 0.1244], ["Mo", 0.2933, 0.4795, 0.0662], ["S", 0.959, 0.1479, 0.0051], ["S", 0.9603, 0.147, 0.1243], ["Mo", 0.4595, 0.8131, 0.0654], ["S", 0.125, 0.478, 0.0075], ["S", 0.1264, 0.4805, 0.1262], ["Mo", 0.4598, 0.3131, 0.0653], ["S", 0.1261, 0.98, 0.0043], ["S", 0.1285, 0.9799, 0.1232], ["Mo", 0.626, 0.6464, 0.065], ["S", 0.2938, 0.3145, 0.0054], ["S", 0.2923, 0.3115, 0.1254], ["Mo", 0.7932, 0.9803, 0.065], ["S", 0.4587, 0.6459, 0.0057], ["S", 0.4603, 0.6471, 0.1255], ["Mo", 0.6258, 0.1465, 0.0662], ["S", 0.2929, 0.8119, 0.005], ["S", 0.2935, 0.8147, 0.1251], ["Mo", 0.7929, 0.4806, 0.0663], ["S", 0.4619, 0.1478, 0.005], ["S", 0.4576, 0.1453, 0.1249], ["Mo", 0.9594, 0.8132, 0.0646], ["S", 0.6273, 0.4798, 0.0056], ["S", 0.6253, 0.4802, 0.1257], ["Mo", 0.9586, 0.3126, 0.0662], ["S", 0.6257, 0.9806, 0.0055], ["S", 0.6266, 0.9792, 0.1256], ["Ta", 0.1699, 0.6998, 0.3808], ["O", 0.6305, 0.3852, 0.5422], ["Ta", 0.9381, 0.5561, 0.6437], ["Ta", 0.9414, 0.3174, 0.4799], ["O", 0.9848, 0.1298, 0.7412], ["N", 0.2675, 0.6399, 0.5796], ["Ta", 0.1427, 0.8658, 0.5591], ["N", 0.5183, 0.1346, 0.5025], ["O", 0.8581, 0.1853, 0.5312], ["N", 0.2833, 0.8624, 0.5085], ["O", 0.7251, 0.7568, 0.7822], ["N", 0.2351, 0.8957, 0.3982], ["Ta", 0.5117, 0.2008, 0.5762], ["Ta", 0.4951, 0.1613, 0.3048], ["O", 0.0281, 0.5012, 0.357], ["Ta", 0.7655, 0.2824, 0.2438], ["O", 0.3398, 0.3998, 0.4801], ["O", 0.7093, 0.6127, 0.501], ["Ta", 0.8758, 0.4976, 0.3261], ["O", 0.396, 0.675, 0.6813], ["O", 0.6211, 0.9208, 0.4037], ["N", 0.685, 0.749, 0.6704], ["O", 0.9722, 0.9274, 0.3059], ["Ta", 0.2097, 0.2319, 0.4362], ["N", 0.7014, 0.8665, 0.257], ["O", 0.8025, 0.599, 0.5994], ["N", 0.3007, 0.283, 0.7327], ["N", 0.6498, 0.1721, 0.604], ["O", 0.9742, 0.91, 0.6928], ["O", 0.1207, 0.2741, 0.5618], ["O", 0.9681, 0.7311, 0.7644], ["Ta", 0.4894, 0.7294, 0.4046], ["Ta", 0.6314, 0.5697, 0.6388], ["N", 0.5343, 0.7974, 0.8611], ["O", 0.3423, 0.3198, 0.3853], ["Ta", 0.8392, 0.7537, 0.7259], ["O", 0.0378, 0.7302, 0.3356], ["Ta", 0.6953, 0.0934, 0.3651], ["Ta", 0.551, 0.7481, 0.791], ["O", 0.0509, 0.9744, 0.5627], ["O", 0.6315, 0.4091, 0.7675], ["O", 0.1069, 0.3893, 0.7325], ["O", 0.5422, 0.0123, 0.3183], ["Ta", 0.2736, 0.7462, 0.6493], ["O", 0.2008, 0.574, 0.8967], ["O", 0.2339, 0.8093, 0.7133], ["O", 0.1062, 0.2166, 0.2794], ["O", 0.8418, 0.1672, 0.2342], ["O", 0.7511, 0.5073, 0.372], ["O", 0.7928, 0.5876, 0.6888], ["O", 0.3644, 0.9299, 0.8066], ["N", 0.8397, 0.4228, 0.4768], ["N", 0.7544, 0.2858, 0.319], ["N", 0.4736, 0.1273, 0.7222], ["N", 0.2406, 0.1055, 0.4825], ["O", 0.534, 0.571, 0.5797], ["O", 0.1058, 0.7793, 0.8544], ["Ta", 0.9093, 0.2556, 0.7141], ["O", 0.965, 0.9954, 0.2067], ["O", 0.4539, 0.9005, 0.6378], ["O", 0.9618, 0.261, 0.6386], ["O", 0.1366, 0.6325, 0.4465], ["O", 0.8713, 0.4011, 0.6927], ["O", 0.7554, 0.0666, 0.6794], ["O", 0.3897, 0.2997, 0.5605], ["N", 0.5679, 0.8946, 0.746], ["N", 0.5309, 0.1691, 0.3931], ["O", 0.317, 0.0507, 0.5861], ["O", 0.5495, 0.3408, 0.644], ["N", 0.1055, 0.7602, 0.62], ["Ta", 0.3402, 0.0174, 0.4589], ["O", 0.5246, 0.3497, 0.3124], ["O", 0.8373, 0.0815, 0.3347], ["Ta", 0.6391, 0.2659, 0.4523], ["Ta", 0.5111, 0.4685, 0.5161], ["Ta", 0.1263, 0.9476, 0.3425], ["N", 0.7636, 0.2095, 0.7678], ["Ta", 0.5369, 0.0508, 0.7721], ["Ta", 0.4899, 0.3078, 0.7163], ["Ta", 0.9396, 0.0725, 0.2708], ["N", 0.9363, 0.4646, 0.5826], ["O", 0.1158, 0.0689, 0.3898], ["Ta", 0.0718, 0.5965, 0.8536], ["Ta", 0.5444, 0.4418, 0.3763], ["O", 0.3956, 0.5807, 0.776], ["Ta", 0.2979, 0.4626, 0.7106], ["O", 0.7814, 0.2042, 0.4289], ["O", 0.1676, 0.999, 0.768], ["N", 0.5559, 0.6167, 0.3756], ["O", 0.2917, 0.05, 0.3031], ["O", 0.1128, 0.5498, 0.6597], ["Ta", 0.7868, 0.1236, 0.6014], ["Ta", 0.1766, 0.8301, 0.7802], ["O", 0.3386, 0.706, 0.3616], ["Ta", 0.1955, 0.1619, 0.5765], ["Ta", 0.1241, 0.0983, 0.7191], ["Ta", 0.2679, 0.6725, 0.5054], ["Ta", 0.7324, 0.3388, 0.8079], ["Ta", 0.8328, 0.5529, 0.5271], ["N", 0.4286, 0.6869, 0.4741], ["O", 0.1741, 0.1396, 0.647], ["Ta", 0.1172, 0.4438, 0.5929], ["N", 0.5786, 0.1781, 0.8382], ["O", 0.8683, 0.4878, 0.2524], ["O", 0.6851, 0.9286, 0.5985], ["O", 0.2469, 0.4208, 0.642], ["O", 0.0007, 0.7222, 0.5168], ["Ta", 0.5967, 0.8667, 0.6681], ["O", 0.4993, 0.4981, 0.6959], ["O", 0.0565, 0.2658, 0.4398], ["O", 0.1106, 0.4635, 0.5135], ["O", 0.5612, 0.3959, 0.4487], ["N", 0.8788, 0.4601, 0.8525], ["N", 0.5693, 0.19, 0.2368], ["O", 0.1453, 0.6289, 0.7889], ["H", 0.6961, 0.8286, 0.2211], ["H", 0.0629, 0.0286, 0.1999], ["H", 0.6222, 0.8884, 0.2609], ["H", 0.6817, 0.7871, 0.2818], ["H", 0.6103, 0.8755, 0.8828], ["H", 0.5061, 0.1497, 0.8664], ["H", 0.4437, 0.7427, 0.8815], ["H", 0.1861, 0.526, 0.9292]]}, "definitions": "The barrier for holes is the channel's valence edge less the insulator's, and that for electrons is the insulator's conduction edge less the channel's. By our own rule, the glass's valence edge passes over one filled level for every 20 anions, which in oxides usually puts it 0.2 to 0.7 eV under the highest, and with nitrogen can put it further. Its conduction edge passes over up to as many empty levels that are spread over fewer than ten atoms.", "run_times": ["r²SCAN and HSE06 on the channel in our DFT code, 2 runs (3 to 12 atoms): 8 to 30 s each on 16 vCPUs (AMD EPYC, Intel Xeon).", "melt, quench and vibrations of the glass with PET-MAD, 6 runs (98 atoms): 1,614 to 2,679 s each on 4 vCPUs (AMD EPYC).", "r²SCAN relaxation of the glass in our DFT code, 6 runs (98 atoms): 198 to 735 s each on 16 vCPUs (AMD EPYC, Intel Xeon).", "levels of the glass in our DFT code, once with HSE06 and twice with dielectric-dependent PBE0, 6 runs (98 atoms): 195 to 745 s each on 16 vCPUs (AMD EPYC, Intel Xeon).", "melt and quench of the film with PET-MAD, 16 runs (123 atoms): 758 to 1,588 s each on 4 vCPUs (AMD EPYC, Intel Xeon).", "relaxation of the sheet on the film with PET-MAD and D3, 16 runs (159 atoms): 485 to 645 s each on 4 vCPUs (AMD EPYC).", "r²SCAN+rVV10 relaxation of the stack in our DFT code, 16 runs (159 atoms): 63 to 234 s each on 16 vCPUs (AMD EPYC, Intel Xeon)."]}